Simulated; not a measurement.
{"formula": "Ni4Pt3", "space_group": "I4/mmm", "property": "orbital make-up of the electronic states", "method": {"name": "r²SCAN, with Löwdin's projections of the states", "program": "our DFT code", "known_error": "In our tests on 61 crystals, our DFT code and VASP agreed within 0.05 eV on a centre and 1 point on a share nine times in ten, but another choice of orbitals often changes a share by 10 to 60% of itself, and typically moves a centre by 0.1 eV, or by 0.3 for an early metal's d and 0.7 for a metal's p."}, "notes": ["Our DFT code projects the states on free atoms' orbitals, made orthogonal by Löwdin's method, and our own script averages over energy, so counts and shares are approximate.", "A shell's centre is the mean energy of the middle 80% of its filled states, over all its element's atoms, and its marks are the means around their 10% and 90% points. Its count includes its share of the bonds, so a formally empty shell has one too.", "Energies are from the Fermi level, and states are counted down to −12 eV. A shell may have gaps between its marks, so its centre is a mean and needn't be a level. Weight in a distant band can pull a mark far out, and the centre too.", "Densities of states are of both spins, and are converged to about 5%, except beside narrow peaks and in dips. Those at the Fermi level are averaged over about 0.1 eV, so beside a steep edge they take in its tail.", "The rest of the states lies in shells that aren't named, such as most elements' outer s, or in no orbital, as between the atoms. Most metals' empty p shells aren't projected on, so their neighbours' counts and shares take in part of that weight.", "These states are calculated without spin–orbit coupling, which would split Pt 5d.", "The remaining notes are on the crystal's structure and ground state.", "r²SCAN can give a metal moments that are too large, or that the real one lacks, and can choose the wrong order."], "caution": "The crystal's structure or ground state is in some doubt; see the notes after the results.", "structure": {"cell": {"a": 2.697, "c": 24.522}, "sites": [["Ni", "4e", 0, 0, 0.1348], ["Ni", "4e", 0, 0, 0.4265], ["Pt", "2a", 0, 0, 0], ["Pt", "4e", 0, 0, 0.293]], "relaxed_in": "r²SCAN", "starting_structure": "a calculated one from the Alexandria database"}, "values": {"filled_shells": {"Ni 3d": {"electrons_per_atom": 8.7, "centre_eV": -2.08, "lower_mark_eV": -4.2, "upper_mark_eV": -0.6}, "Pt 5d": {"electrons_per_atom": 9.0, "centre_eV": -3.54, "lower_mark_eV": -6.1, "upper_mark_eV": -0.8}}, "states_at_the_fermi_level_per_eV_per_atom": 0.84, "mean_states_per_eV_per_atom_in_ranges_from_the_fermi_level": {"−1.5 to 0 eV": 1.87, "−0.3 to 0 eV": 1.23, "0 to 0.3 eV": 0.76, "0 to 1.5 eV": 0.61}, "shares_at_the_fermi_level_percent": {"Ni 3d": 65, "Pt 5d": 25, "the rest": 10}, "states_at_the_fermi_level_per_eV_per_atom_of_its_element": {"Ni 3d": 0.96, "Pt 5d": 0.48}}, "ground_state": {"method": "r²SCAN", "program": "our DFT code", "energy_above_hull_meV_per_atom": 59, "magnetic_order": "ferromagnetic", "kind_of_order_is_decided_in_this_method": false}, "notes_on_the_results": {"notes": ["Within 1.5 eV of the Fermi level the density of states, per eV and atom and averaged over about 0.1 eV, is highest (2.64) at −1.05 eV. Within 1.5 eV of the Fermi level it is lowest (0.25) at +1.40 eV.", "The remaining notes are on the crystal's structure and ground state.", "Another structure of this formula, one from Alexandria in space group Immm, lies 53 meV per atom below the crystal.", "The magnetic order is undecided, since the lowest states are too close to rank with confidence."]}, "run_times": {"this_property": ["Our DFT code, r²SCAN single point with density of states, 2 runs (7 atoms, 24×24×24 k-mesh for the density of states, spin-polarised): 94 s (13×13×13 k-mesh) and 3.0 min (20×20×20 k-mesh) on 16 vCPUs (AMD EPYC)."]}}